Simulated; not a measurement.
{"material": "amorphous SiO₂/largely crystalline HfO₂ with an oxide layer of 75% Sr and 25% Mg", "family": "dipole layers between amorphous silica and largely crystalline hafnia", "design": {"dopant": "Mg", "codopant": "Sr", "share": 75}, "added_cations_1e14_per_cm2": {"Mg": 1.81, "Sr": 5.44}, "method": "Learned potentials made this structure. NEP89 quenched the two films, and PET-MAD relaxed them, and then, with every mass set to 25 u, melted the middle of the stack at 5000 K, held it at 3200 K for 4.5 ps, cooled it to 1400 K in 9 ps and then to 100 K, and relaxed it. r²SCAN at 500 eV (PAW, Γ point, dipole correction) then relaxed it for up to 12 steps, towards 0.12 eV/Å. Atoms tagged 0 stayed where the potentials put them, and those tagged 2 moved as one body. The undoped stacks' and crystalline oxides' values were calculated beforehand in the DFT code, with the same PAW files. A threshold shift is the vacuum step of a blank, which is the same stack with a layer of HfO₂, less this stack's.", "check_against_measurements": "This method missed its check: for six elements, differences between mean shifts were 0.32 V off, where 0.25 was allowed and predicting no change gives 0.44. That supports a large change's direction, and not its size. The other quantities are unchecked. Measured with Sr alone, in other stacks: the most negative of five caps of unknown dose (Kirsch et al., Applied Physics Letters, 2008), whose shifts were 0.25 to 0.6 V in size (Sivasubramani et al., VLSI Symposium 2007).", "limits": "There is no silicon channel, gate metal or fixed charge, and the layer was put at the interface by hand. The potentials have no explicit long-range electrostatics. PET-MAD's energies favour large dipoles more than r²SCAN's do, so it probably exaggerates differences between layers. The slab's free faces can set its gap. The melt's height is fixed by an assumed volume for each oxide, which the added thickness mostly repeats.", "note": "This is one small glass. Its step scatters from glass to glass by 0.6 to 1.2 V, depending on the layer, so only the mean of many is a prediction. A state's shares are as the DFT code divides it among the atoms, and another division would give other shares.", "zero_of_the_shifts": "The blank only adds HfO₂ to HfO₂, which should shift nothing, yet its vacuum step lies 0.26 ± 0.05 V from that of the stack with no layer, for an unknown cause. So the zero of these shifts is unsure by about that much, and those from the blank were mostly more negative than the measured ones.", "threshold_shift_of_all_cells_V": {"mean": -1.016, "standard_error": 0.078, "cells": 127, "mean_from_the_stack_with_no_layer": -0.744}, "r2SCAN": {"vacuum_step_hafnia_less_silica_eV": -0.138, "slab_gap_eV": 4.085, "highest_filled_state_shares": {"O": 0.95, "Si": 0.0, "Hf": 0.04, "Sr": 0.0, "Mg": 0.0}, "lowest_empty_state_shares": {"O": 0.66, "Si": 0.14, "Hf": 0.03, "Sr": 0.14, "Mg": 0.02}, "threshold_shift_V": -1.484, "largest_force_left_eV_per_angstrom": 0.089, "dopants": {"Mg": {"effective_coordination_number": 4.25, "oxygen_bond_angstrom": 2.024, "share_of_its_oxygens_on_Si": 0.67, "share_of_its_oxygens_on_Hf": 0.33}, "Sr": {"effective_coordination_number": 4.89, "oxygen_bond_angstrom": 2.497, "share_of_its_oxygens_on_Si": 0.58, "share_of_its_oxygens_on_Hf": 0.46}}, "Si_O_Si_bridges": 41, "oxygens_on_one_Si": 14, "O_O_bonds": 0}, "structure_from_the_learned_potentials": {"cell_angstrom": [10.5, 10.5, 29.0], "elements": "O Si O Si O O O Si Si Si Si O O O O O O O Si O O O O O O O O Si Si O O O Si Si Si Si O O O O O Si O Si Si O O Si O O O Si Si Si O O Si O O O O O O O O O O Si Si O O Si O O O O Hf O Hf O Hf O O O O O O O Hf O O O O Hf O Hf Hf Hf Hf Hf O O O O O O O O Hf Hf O O O O O O O O Hf Hf O O Hf O Hf O O Hf O Hf O Hf O O Hf O Hf O Hf Hf O Hf O O O O Sr O O O O O Sr Sr O Sr Mg Sr Sr Mg", "tags": "1110001101110111100011001101110100101100111100011110000000010000010000011221121111111212211212212211222212111121112221121222222221121121221211221111111111111111", "positions_angstrom": [[7.976, 6.406, 12.293], [2.753, 4.139, 14.09], [6.312, 2.824, 9.641], [8.991, 2.382, 6.472], [5.299, 9.043, 7.371], [9.316, 6.219, 5.386], [1.167, 3.619, 14.277], [0.065, 3.338, 13.073], [4.609, 7.704, 7.954], [2.185, 3.213, 11.183], [5.914, 4.302, 10.22], [2.213, 10.025, 10.295], [9.418, 9.768, 7.734], [8.013, 9.574, 19.74], [6.969, 5.42, 9.7], [4.454, 9.071, 11.779], [4.43, 4.99, 9.708], [3.86, 3.095, 8.259], [1.38, 1.75, 6.831], [6.755, 5.609, 5.378], [2.88, 4.037, 12.404], [4.212, 7.91, 9.548], [10.026, 8.776, 5.385], [5.055, 3.831, 6.12], [8.36, 7.105, 14.808], [8.308, 1.214, 10.432], [8.08, 2.36, 7.826], [3.333, 8.838, 10.675], [9.462, 6.014, 11.757], [2.134, 7.904, 11.337], [10.437, 7.407, 7.584], [10.025, 4.772, 12.602], [5.292, 5.45, 6.052], [2.692, 6.386, 6.403], [2.661, 0.875, 9.517], [8.342, 5.941, 9.012], [7.38, 4.71, 14.345], [9.48, 5.663, 10.148], [0.071, 2.704, 6.744], [8.96, 0.892, 5.768], [1.982, 4.21, 9.915], [7.602, 0.337, 15.255], [10.373, 7.267, 12.127], [0.562, 8.56, 11.411], [9.948, 10.167, 6.235], [8.339, 5.241, 7.571], [8.464, 3.611, 5.553], [7.414, 1.665, 9.178], [9.427, 2.326, 13.497], [0.096, 9.877, 12.161], [5.742, 4.312, 11.798], [4.161, 2.634, 6.737], [5.199, 0.071, 7.886], [8.218, 5.172, 5.952], [0.951, 0.298, 6.233], [2.693, 2.35, 6.066], [10.4, 7.28, 5.953], [2.547, 5.174, 7.496], [3.906, 0.121, 8.864], [10.422, 8.603, 9.907], [8.208, 7.57, 8.853], [5.4, 6.366, 7.419], [3.919, 6.022, 5.369], [6.625, 0.3, 8.594], [1.715, 1.569, 8.394], [3.049, 1.954, 10.671], [4.995, 1.237, 6.76], [9.597, 8.398, 8.583], [3.162, 4.442, 8.824], [3.12, 7.67, 7.297], [1.366, 6.71, 5.551], [7.329, 6.221, 13.845], [0.018, 4.469, 17.891], [1.792, 9.704, 23.627], [1.793, 6.206, 23.631], [8.095, 6.167, 19.644], [1.389, 6.17, 18.261], [1.79, 2.704, 23.627], [3.852, 0.961, 19.461], [5.329, 6.101, 19.836], [9.261, 0.918, 19.488], [0.136, 6.29, 19.885], [0.104, 2.774, 20.005], [3.89, 3.261, 14.813], [5.191, 4.104, 17.956], [4.197, 4.456, 21.618], [6.809, 9.583, 16.102], [9.446, 4.462, 21.616], [2.942, 7.955, 23.203], [5.2, 8.114, 18.016], [5.293, 0.907, 18.029], [9.45, 7.954, 21.618], [0.001, 9.679, 19.855], [2.939, 0.954, 23.2], [6.718, 0.957, 21.814], [9.192, 7.936, 19.5], [0.356, 9.704, 22.098], [5.607, 6.206, 22.102], [3.828, 8.005, 19.461], [6.509, 9.729, 18.365], [9.443, 0.961, 21.615], [1.472, 4.456, 21.813], [9.483, 9.708, 23.566], [9.481, 2.709, 23.567], [2.776, 6.172, 19.738], [9.485, 6.206, 23.573], [7.231, 0.245, 13.67], [7.732, 4.348, 17.834], [8.709, 8.366, 16.214], [9.154, 4.443, 19.475], [6.722, 4.457, 21.812], [7.679, 7.86, 17.856], [8.075, 2.712, 19.751], [5.608, 6.025, 16.382], [4.193, 0.956, 21.617], [7.044, 6.206, 23.63], [4.234, 9.707, 23.575], [7.264, 1.858, 15.75], [1.355, 2.774, 18.37], [8.188, 0.956, 23.199], [2.828, 9.708, 19.519], [4.234, 6.204, 23.571], [8.193, 7.955, 23.202], [1.477, 7.955, 21.811], [2.939, 4.454, 23.201], [7.04, 2.708, 23.628], [6.724, 7.954, 21.813], [5.603, 2.707, 22.101], [7.043, 9.705, 23.628], [6.604, 2.546, 18.337], [3.086, 5.654, 14.533], [5.605, 9.705, 22.102], [5.36, 2.668, 19.983], [5.303, 9.719, 20.01], [0.354, 2.706, 22.098], [2.559, 7.665, 17.646], [8.191, 4.456, 23.201], [1.468, 0.955, 21.811], [3.94, 4.418, 19.534], [0.356, 6.207, 22.102], [7.789, 0.862, 18.096], [6.473, 6.053, 18.143], [4.199, 7.962, 21.62], [4.23, 2.706, 23.57], [10.42, 1.404, 17.883], [5.966, 7.1, 13.64], [6.167, 2.752, 13.61], [9.133, 10.197, 15.566], [10.217, 7.792, 17.557], [0.779, 2.636, 11.759], [2.614, 1.324, 17.838], [2.591, 4.515, 17.753], [6.812, 8.988, 12.106], [4.6, 7.89, 15.64], [2.775, 2.787, 19.861], [4.158, 6.242, 12.163], [9.504, 0.95, 11.983], [1.278, 9.839, 17.686], [9.004, 3.559, 15.824], [4.218, 4.615, 16.283]]}, "structure_after_r2SCAN": {"cell_angstrom": [10.5, 10.5, 29.0], "elements": "O Si O Si O O O Si Si Si Si O O O O O O O Si O O O O O O O O Si Si O O O Si Si Si Si O O O O O Si O Si Si O O Si O O O Si Si Si O O Si O O O O O O O O O O Si Si O O Si O O O O Hf O Hf O Hf O O O O O O O Hf O O O O Hf O Hf Hf Hf Hf Hf O O O O O O O O Hf Hf O O O O O O O O Hf Hf O O Hf O Hf O O Hf O Hf O Hf O O Hf O Hf O Hf Hf O Hf O O O O Sr O O O O O Sr Sr O Sr Mg Sr Sr Mg", "tags": "1110001101110111100011001101110100101100111100011110000000010000010000011221121111111212211212212211222212111121112221121222222221121121221211221111111111111111", "positions_angstrom": [[7.893, 6.28, 12.157], [2.575, 4.014, 13.988], [6.288, 2.853, 9.571], [8.991, 2.382, 6.472], [5.299, 9.043, 7.371], [9.316, 6.219, 5.386], [1.033, 3.443, 14.156], [-0.054, 3.172, 12.94], [4.609, 7.704, 7.954], [2.093, 3.148, 11.105], [5.887, 4.323, 10.162], [2.158, 9.979, 10.235], [9.418, 9.768, 7.734], [7.66, 9.567, 19.41], [6.946, 5.449, 9.673], [4.336, 9.088, 11.802], [4.42, 5.046, 9.645], [3.86, 3.095, 8.259], [1.38, 1.75, 6.831], [6.755, 5.609, 5.378], [2.784, 3.944, 12.327], [4.211, 7.918, 9.555], [10.026, 8.776, 5.385], [5.055, 3.831, 6.12], [8.192, 6.795, 14.661], [8.246, 1.205, 10.435], [8.08, 2.36, 7.826], [3.259, 8.813, 10.675], [9.408, 5.903, 11.724], [2.065, 7.854, 11.308], [10.437, 7.407, 7.584], [9.898, 4.636, 12.559], [5.292, 5.45, 6.052], [2.692, 6.386, 6.403], [2.636, 0.836, 9.504], [8.342, 5.941, 9.012], [7.108, 4.492, 14.11], [9.491, 5.613, 10.103], [0.071, 2.704, 6.744], [8.96, 0.892, 5.768], [1.959, 4.191, 9.868], [7.534, 0.108, 14.857], [10.334, 7.14, 12.12], [0.485, 8.474, 11.446], [9.948, 10.167, 6.235], [8.339, 5.241, 7.571], [8.464, 3.611, 5.553], [7.4, 1.674, 9.176], [9.33, 2.168, 13.4], [0.031, 9.768, 12.221], [5.625, 4.301, 11.716], [4.161, 2.634, 6.737], [5.199, 0.071, 7.886], [8.218, 5.172, 5.952], [0.951, 0.298, 6.233], [2.693, 2.35, 6.066], [10.4, 7.28, 5.953], [2.547, 5.174, 7.496], [3.906, 0.121, 8.864], [10.37, 8.578, 9.934], [8.208, 7.57, 8.853], [5.4, 6.366, 7.419], [3.919, 6.022, 5.369], [6.625, 0.3, 8.594], [1.715, 1.569, 8.394], [3.02, 1.91, 10.652], [4.995, 1.237, 6.76], [9.597, 8.398, 8.583], [3.162, 4.442, 8.824], [3.12, 7.67, 7.297], [1.366, 6.71, 5.551], [7.133, 6.014, 13.658], [-0.313, 4.443, 17.571], [1.417, 9.668, 23.309], [1.418, 6.17, 23.313], [7.739, 6.125, 19.347], [1.042, 6.147, 17.946], [1.416, 2.668, 23.309], [3.49, 0.918, 19.132], [4.952, 6.106, 19.535], [8.914, 0.899, 19.16], [-0.23, 6.234, 19.58], [-0.249, 2.731, 19.673], [3.726, 3.16, 14.702], [4.882, 4.137, 17.724], [3.822, 4.42, 21.3], [6.617, 9.443, 15.675], [9.072, 4.426, 21.298], [2.568, 7.919, 22.885], [4.883, 8.101, 17.68], [4.952, 0.894, 17.708], [9.076, 7.918, 21.3], [-0.357, 9.647, 19.506], [2.565, 0.918, 22.882], [6.343, 0.921, 21.496], [8.852, 7.908, 19.214], [-0.018, 9.668, 21.78], [5.233, 6.17, 21.784], [3.487, 7.977, 19.123], [6.18, 9.719, 18.04], [9.069, 0.925, 21.297], [1.097, 4.42, 21.495], [9.108, 9.672, 23.248], [9.106, 2.672, 23.249], [2.403, 6.157, 19.436], [9.11, 6.17, 23.255], [7.435, -0.079, 13.217], [7.404, 4.281, 17.555], [8.454, 8.175, 15.962], [8.824, 4.41, 19.169], [6.347, 4.421, 21.494], [7.369, 7.834, 17.587], [7.72, 2.681, 19.504], [5.39, 6.011, 16.076], [3.818, 0.92, 21.299], [6.669, 6.17, 23.312], [3.859, 9.671, 23.257], [7.101, 1.609, 15.224], [1.025, 2.747, 18.044], [7.814, 0.92, 22.881], [2.472, 9.669, 19.163], [3.859, 6.167, 23.253], [7.818, 7.919, 22.884], [1.102, 7.919, 21.493], [2.565, 4.418, 22.883], [6.666, 2.672, 23.31], [6.349, 7.918, 21.495], [5.229, 2.671, 21.783], [6.668, 9.668, 23.31], [6.244, 2.542, 18.135], [2.868, 5.548, 14.402], [5.23, 9.669, 21.784], [4.969, 2.626, 19.693], [4.953, 9.692, 19.671], [-0.02, 2.67, 21.78], [2.247, 7.618, 17.308], [7.816, 4.42, 22.883], [1.094, 0.919, 21.493], [3.555, 4.41, 19.246], [-0.018, 6.171, 21.784], [7.434, 0.886, 17.766], [6.156, 6.02, 17.886], [3.824, 7.925, 21.302], [3.856, 2.669, 23.252], [10.054, 1.413, 17.534], [5.822, 6.954, 13.392], [5.846, 2.594, 13.394], [9.017, 9.981, 15.331], [9.932, 7.671, 17.294], [0.68, 2.584, 11.601], [2.262, 1.286, 17.505], [2.266, 4.49, 17.451], [6.676, 8.671, 11.77], [4.346, 7.87, 15.337], [2.412, 2.751, 19.538], [3.962, 6.124, 12.093], [9.109, 0.636, 12.162], [0.921, 9.816, 17.296], [8.727, 3.365, 15.617], [3.97, 4.642, 16.059]]}, "run_times": ["melt and quench of 2 cells with the learned potential PET-MAD, 64 runs (160 atoms): 2,063 to 6,401 s each on 4 vCPUs (AMD EPYC, Intel Xeon).", "r²SCAN relaxation, 127 runs (160 atoms): 87 to 799 s each on 16 vCPUs (AMD EPYC, Intel Xeon).", "HSE06 single point, 4 runs (160 atoms): 402 to 529 s each on 16 vCPUs (AMD EPYC)."]}